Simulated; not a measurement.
{"material": "amorphous Ta₆₁Si₃₄Hf₅ oxide", "family": "amorphous high-κ oxides", "design": {"base": "Ta", "second": "Hf", "second_percent": 5, "third": "Si", "third_percent": 34, "fourth": null, "fourth_percent": 0, "nitrogen": 0}, "nominal_atomic_percent": {"Hf": 1.51, "O": 69.74, "Si": 10.29, "Ta": 18.46}, "method": "One cell of this glass, which learned potentials quenched from the melt and DFT then relaxed. One cell's values scatter about the glass's. Springs kept the hot anions from pairing. So fast a quench leaves more disorder than a real glass has, and the composition may really crystallise or unmix. VASP then calculated the cells in r²SCAN+rVV10 at one k-point, without spin. A cell counts as relaxed if no force is over 0.15 eV/Å. A learned potential proposes how the ions follow a strain or a field, and directions in which it slides are pinned. That can leave one cell's modulus a fifth too high. The moduli are Voigt's averages, an upper bound. Neighbours are counted within 1.32 times the cation's usual distance to its three nearest anions, and their means are over the cations. The mean bond length averages each kind of bond's median. The formation energy is from the elements' crystals and molecules, whose runs had their own cutoff and k-meshes, with no correction. The electrons' responses are plain r²SCAN's. The spectrum is of independent electrons on a finer mesh, with the empty bands raised by HSE06's shift. Tauc's line is fitted where α is 30,000 to 200,000 per cm, and no gap is given where it ends well below the cells' lowest transitions. The index is at 633 nm, from ε∞ in a finite field, with that spectrum's dispersion.", "check_against_measurements": {"summary": "Against measurements on dense films and bulk glasses of oxides and oxynitrides, this method's mean error, and its root-mean-square error in a change, were: density 1% low and 5% (45 cases); Young's modulus 18% low and 21% (29 cases); index 1% high and 3% (34 cases); dielectric constant κ 3% low and 37% (76 cases); Tauc gap 13% low and 23% (31 cases, and 1 with no value). Over amorphous materials of all sorts, they were 1% high and 2% for 50 bond lengths, and 1% high and 13% for 53 coordination numbers. No formation energy or thermal conductivity was compared.", "properties": {"density": {"bar": "met", "least_change_taken_as_resolved": "12%"}, "Young's modulus": {"bar": "missed, with an error in a change of 21% (23% among films), against a bar of 11% and 64% for predicting no change", "least_change_taken_as_resolved": "26%"}, "refractive index": {"bar": "missed, with an error in a change of 4.1% among films, against a bar of 3.5% and 19% for predicting no change", "least_change_taken_as_resolved": "7%"}, "dielectric constant κ": {"bar": "missed, with an error in a change of 37% (45% among films), against a bar of 15% and 90% for predicting no change", "least_change_taken_as_resolved": "57%"}, "Tauc gap": {"bar": "missed, with an error in a change of 23%, against a bar of 9% and 39% for predicting no change", "least_change_taken_as_resolved": "26%"}, "mean bond length": {"bar": "missed, with an error in a change of 2.7% among films, against a bar of 2% and 22% for predicting no change", "least_change_taken_as_resolved": "4%"}, "mean coordination number": {"bar": "missed, with an error in a change of 13% (15% among films), against a bar of 10% and 69% for predicting no change", "least_change_taken_as_resolved": "17%"}}}, "atoms_in_the_cell": {"Hf": 1, "O": 67, "Si": 10, "Ta": 18}, "density_g_per_cm3": 5.531, "youngs_modulus_gpa": 75.718, "mean_coordination": 4.897, "mean_bond_length_angstrom": 1.846, "formation_energy_ev_per_atom": -3.012, "bulk_modulus_gpa": 44.783, "shear_modulus_gpa": 31.078, "failures": [], "structure_from_the_learned_potential": {"cubic_cell_side_angstrom": 11.337, "positions_angstrom": {"Hf": [[3.588, 1.526, 9.213]], "O": [[9.757, 7.201, 1.311], [4.801, 5.838, 8.006], [7.503, 11.186, 3.061], [6.018, 2.463, 4.122], [8.222, 4.205, 11.031], [4.308, 11.323, 4.109], [8.997, 9.044, 2.995], [10.89, 1.396, 6.398], [0.675, 5.803, 11.299], [3.647, 3.385, 4.877], [2.081, 5.371, 4.173], [1.58, 2.054, 9.337], [4.046, 3.329, 8.532], [8.819, 8.334, 5.788], [4.603, 5.983, 10.881], [10.12, 11.299, 2.422], [8.022, 10.469, 7.284], [2.975, 4.068, 0.242], [8.283, 1.782, 5.272], [5.109, 1.237, 6.322], [4.137, 2.834, 2.4], [5.449, 8.47, 10.865], [2.793, 4.979, 6.738], [7.567, 1.635, 7.558], [9.539, 6.117, 9.779], [10.621, 7.147, 3.813], [5.647, 0.559, 9.259], [1.07, 3.415, 5.624], [2.62, 7.766, 10.55], [4.201, 7.248, 3.955], [0.157, 9.336, 6.465], [9.623, 0.58, 8.583], [1.88, 0.78, 2.2], [7.327, 7.423, 7.872], [3.567, 10.346, 9.666], [9.543, 2.533, 1.267], [7.182, 6.558, 10.648], [2.105, 8.545, 8.007], [1.533, 7.671, 5.354], [5.592, 9.266, 7.874], [3.407, 1.344, 11.248], [1.936, 9.997, 0.341], [2.555, 6.582, 1.737], [0.007, 0.803, 0.13], [0.947, 3.022, 1.553], [7.992, 1.603, 10.662], [9.394, 10.837, 4.941], [5.906, 6.657, 1.582], [6.396, 6.973, 5.57], [5.451, 4.919, 3.589], [8.045, 6.6, 3.301], [2.905, 9.836, 5.903], [2.978, 0.62, 7.591], [6.183, 8.617, 3.064], [0.736, 10.782, 9.197], [0.055, 8.444, 10.272], [7.358, 10.175, 9.941], [1.833, 1.015, 5.071], [2.486, 5.375, 9.287], [2.181, 9.079, 3.03], [10.226, 2.767, 10.017], [11.085, 2.01, 3.807], [4.623, 10.436, 1.772], [10.655, 6.397, 6.779], [7.507, 4.899, 8.558], [6.239, 9.872, 5.238], [6.466, 4.164, 6.269]], "Si": [[9.341, 7.477, 2.869], [3.485, 4.817, 8.183], [9.03, 2.817, 11.086], [0.52, 1.97, 5.211], [4.802, 3.451, 3.724], [9.026, 10.608, 3.354], [5.789, 6.947, 0.004], [8.079, 5.417, 9.968], [1.728, 8.875, 6.471], [2.374, 4.317, 5.347]], "Ta": [[10.647, 7.735, 5.689], [5.824, 10.372, 3.383], [9.155, 0.608, 6.474], [2.748, 2.53, 1.183], [10.658, 6.952, 11.013], [2.466, 7.143, 3.511], [6.561, 2.332, 5.944], [11.052, 1.596, 1.926], [5.412, 9.863, 9.573], [6.471, 5.869, 7.236], [7.686, 0.508, 9.188], [1.838, 9.322, 9.751], [0.009, 1.166, 9.654], [7.174, 8.875, 6.555], [2.727, 10.452, 1.892], [2.711, 5.967, 11.114], [3.394, 0.308, 5.799], [6.126, 6.706, 3.456]]}}, "structure_relaxed_by_dft": {"cubic_cell_side_angstrom": 11.286, "positions_angstrom": {"Hf": [[3.575, 1.505, 9.191]], "O": [[9.69, 7.125, 1.307], [4.804, 5.833, 8.004], [7.497, 11.139, 3.044], [6.019, 2.419, 4.029], [8.182, 4.22, 11.025], [4.109, 11.196, 3.912], [8.974, 8.979, 2.984], [10.852, 1.401, 6.449], [0.668, 5.79, 11.25], [3.648, 3.28, 4.856], [2.126, 5.313, 4.15], [1.593, 2.088, 9.321], [4.065, 3.315, 8.526], [8.745, 8.33, 5.738], [4.582, 5.921, 10.83], [10.12, 11.215, 2.392], [7.954, 10.424, 7.236], [2.932, 4.028, 0.158], [8.266, 1.738, 5.214], [5.144, 1.121, 6.184], [4.109, 2.871, 2.347], [5.386, 8.427, 10.814], [2.856, 4.934, 6.695], [7.544, 1.641, 7.506], [9.503, 6.089, 9.69], [10.593, 7.092, 3.807], [5.607, 0.585, 9.198], [1.093, 3.375, 5.629], [2.63, 7.758, 10.536], [4.19, 7.261, 3.938], [0.166, 9.32, 6.44], [9.555, 0.558, 8.574], [1.831, 0.815, 2.2], [7.302, 7.391, 7.825], [3.526, 10.376, 9.579], [9.502, 2.518, 1.292], [7.146, 6.553, 10.574], [2.065, 8.485, 8.03], [1.536, 7.623, 5.354], [5.534, 9.216, 7.839], [3.403, 1.296, 11.221], [2.004, 10.007, 0.386], [2.561, 6.532, 1.735], [0.028, 0.833, 0.121], [0.925, 3.063, 1.568], [7.917, 1.623, 10.646], [9.405, 10.771, 4.914], [5.877, 6.64, 1.576], [6.344, 6.977, 5.537], [5.407, 4.898, 3.601], [8.012, 6.533, 3.317], [2.935, 9.754, 5.938], [2.963, 0.712, 7.496], [6.212, 8.594, 3.049], [0.73, 10.762, 9.134], [0.048, 8.458, 10.29], [7.297, 10.141, 9.896], [1.779, 0.934, 5.041], [2.458, 5.382, 9.22], [2.172, 9.044, 3.025], [10.154, 2.772, 9.976], [10.996, 2.004, 3.836], [4.676, 10.351, 1.67], [10.564, 6.405, 6.788], [7.466, 4.841, 8.524], [6.111, 9.859, 5.208], [6.419, 4.137, 6.201]], "Si": [[9.306, 7.408, 2.866], [3.5, 4.798, 8.164], [8.976, 2.821, 11.072], [0.512, 1.938, 5.226], [4.791, 3.415, 3.689], [9.014, 10.546, 3.329], [5.751, 6.91, 11.282], [8.048, 5.399, 9.92], [1.728, 8.815, 6.487], [2.402, 4.259, 5.327]], "Ta": [[10.575, 7.729, 5.673], [5.798, 10.339, 3.329], [9.123, 0.575, 6.452], [2.71, 2.525, 1.16], [10.588, 6.928, 10.955], [2.448, 7.111, 3.51], [6.555, 2.299, 5.867], [11.029, 1.591, 1.952], [5.368, 9.828, 9.541], [6.455, 5.818, 7.2], [7.637, 0.537, 9.159], [1.821, 9.314, 9.769], [0.013, 1.197, 9.598], [7.081, 8.828, 6.512], [2.789, 10.455, 1.966], [2.681, 5.938, 11.062], [3.384, 0.274, 5.741], [6.094, 6.679, 3.451]]}}, "run_times": ["melt and quench on the learned potential PET-MAD-S 1.6 (with VASP's single points, to correct its pressure), 6 runs (96 to 99 atoms): 6,084 to 6,690 s each on 4 vCPUs (AMD EPYC).", "r²SCAN+rVV10 relaxation in VASP, 6 runs (96 to 99 atoms): 508 to 1,295 s each on 16 vCPUs (AMD EPYC, Intel Xeon).", "r²SCAN response to a field in VASP, 4 runs (96 to 99 atoms): 1,828 to 2,428 s each on 16 vCPUs (AMD EPYC, Intel Xeon).", "r²SCAN+rVV10 force constants in VASP, 4 runs (96 to 99 atoms): 330 to 727 s each on 16 vCPUs (AMD EPYC).", "r²SCAN+rVV10 elastic constants in VASP, 5 runs (96 to 99 atoms): 598 to 1,299 s each on 16 vCPUs (AMD EPYC, Intel Xeon).", "HSE06 levels in VASP, 4 runs (96 to 99 atoms): 120 to 323 s each on 16 vCPUs (AMD EPYC, Intel Xeon).", "r²SCAN optical spectrum in VASP, 4 runs (96 to 99 atoms): 344 to 905 s each on 16 vCPUs (AMD EPYC, Intel Xeon).", "r²SCAN+rVV10 elastic constants in VASP, with no result: 1,116 s on 16 vCPUs (Intel Xeon)."]}